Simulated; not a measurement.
{"formula": "RbNa2Pu2O7", "space_group": "Cmcm", "property": "magnetic ground state among collinear orders", "method": {"name": "r²SCAN", "program": "dft", "known_error": "On compounds of Ce, Yb and the actinides in our tests, it told rightly whether a magnet has a net moment or is an antiferromagnet in 29 of 41, and gave moments to 30 of 43 that have no magnetic order."}, "notes": ["The moments are spins alone, and a site's is that within a sphere whose radius is about 0.4 of its atom's shortest bond.", "A label such as Pu2 counts that element's sites, in the structure's order.", "A partly filled 5f shell has several states in r²SCAN, and a calculation can end in one that is up to 0.1 eV per atom above the lowest, with another gap and another ranking of the magnetic orders. An order of the 5f electrons can distort a crystal far more here than it really does: in our tests it strained a cubic one by 3.5%.", "The moments on plutonium are the spins alone, without the orbital moment, which opposes the spin and is usually as large or larger. The real moments on plutonium, and their order, may be quite different, or they may vanish.", "r²SCAN puts the filled 5f levels of plutonium too high and the empty ones too low, so the real gap may be much wider than r²SCAN's, as it was by 1.5 to 2 eV in our tests of three dioxides."], "caution": "Some of these results are doubtful; see the notes after them.", "values": {"magnetic_order": "ferromagnetic", "kind_of_order_is_decided_in_this_method": false, "net_moment_μB_per_formula_unit": 5.0, "magnetisation_T": 0.32, "site_moments_μB": {"Pu2": 2.09, "Pu1": 2.55, "O2": -0.15, "O1": -0.15, "O4": -0.11}, "list_of_orders_from_another_structure_or_filling": [{"order": "spins opposed in all of the Pu–Pu pairs at 4.23 Å, half at 4.31 Å and half at 6.17 Å", "energy_meV_per_magnetic_atom": -49}, {"order": "spins opposed in none of the Pu–Pu pairs at 4.23 Å, half at 4.31 Å and half at 6.17 Å", "energy_meV_per_magnetic_atom": -17.4}, {"order": "spins opposed in all of the Pu–Pu pairs at 4.23 Å, none at 4.31 Å and none at 6.17 Å", "energy_meV_per_magnetic_atom": -6.7}, {"order": "spins opposed in all of the Pu–Pu pairs at 4.23 Å, none at 4.31 Å and all at 6.17 Å", "energy_meV_per_magnetic_atom": -6.0}, {"order": "spins opposed in all of the Pu–Pu pairs at 4.23 Å, all at 4.31 Å and half at 6.17 Å", "energy_meV_per_magnetic_atom": -1.1}, {"order": "parallel spins", "energy_meV_per_magnetic_atom": 0}]}, "structure": {"cell": {"a": 6.11, "b": 19.529, "c": 6.122}, "sites": [["Rb", "4c", 0, 0.2495, 0.25], ["Na", "8e", 0.2435, 0, 0], ["Pu", "4c", 0, 0.6397, 0.25], ["Pu", "4c", 0, 0.8622, 0.25], ["O", "4c", 0, 0.5425, 0.25], ["O", "4c", 0, 0.7378, 0.25], ["O", "4c", 0, 0.9657, 0.25], ["O", "16h", 0.2348, 0.1394, 0.5142]], "relaxed_in": "r²SCAN", "starting_structure": "a calculated one from the Alexandria database"}, "ground_state": {"method": "r²SCAN", "program": "dft", "energy_above_hull_meV_per_atom": 83}, "notes_on_the_results": {"notes": ["By their coarse meshes of k-points, the list's energies can be several meV off.", "The crystal's relaxation began in space group I4/mmm with 12 atoms in the primitive cell, and didn't keep that symmetry.", "The magnetic order is undecided, since an order that lay near or below parallel spins in rougher runs has no final run on this structure. The values are for the lowest that has one. The pairs that O bridges at over 140° are Pu–O–Pu at 4.32 Å (179°) and 4.35 Å (180°).", "This is the lowest state found from 13 collinear starts. The list's distances and energies, per Pu, are from rougher runs with fewer k-points, on the structure to which parallel spins first relaxed. With the two compared states relaxed and with the full k-points, the best other state (spins opposed in all of the pairs at 4.23 Å, all at 4.31 Å and half at 6.17 Å) lies 24 meV per Pu higher. The list leaves out further states, from +0.6 up.", "Parallel spins gain 198 meV per Pu on leaving the crystal's symmetry, under which the electrons share a degenerate level's orbitals equally. That comes from filling some of those orbitals rather than others, together with the distortion, and mostly from the filling if the atoms hardly move.", "Spin–orbit coupling, which the search of orders leaves out, splits an f shell's levels by itself, so the real crystal may gain nothing by distorting.", "Another order, which lay 49 meV per Pu below parallel spins in the rougher runs, has no final run on this state's structure. So their lead may be smaller.", "The list is from before parallel spins gained 198 meV per Pu, so its differences hold much of that gain, and aren't couplings of the spins.", "Its bands and formation energy have no values with spin–orbit coupling, since the further runs for that didn't find the crystal's gap again, even without the coupling.", "The sizes of their spin moments in μB with the coupling, and in brackets without it, are: Pu 1.90 to 2.37 (2.06 to 2.56), O 0.01 to 0.13 (0.03 to 0.15), net 4.71 (5.00) per formula unit."]}}